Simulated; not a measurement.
{"formula": "CaMoSiO5", "space_group": "C2/c", "property": "vacancy", "of": {"defect": "Ca vacancy", "charge": 0}, "method": {"name": "r²SCAN+U (U = 2.7 eV on Mo) supercell, relaxed in a fixed cell", "program": "dft", "known_error": ""}, "notes": ["Only the neutral defect was calculated, though in a crystal with a gap a charged one may cost less.", "The remaining notes are on the crystal's structure and ground state.", "The gap in r²SCAN+U may be too narrow, but a U on Mo or W can also open a gap in a crystal that is really a metal.", "r²SCAN+U can choose the wrong magnetic order, or give one to a crystal that really has none."], "caution": "Some of these results are doubtful; see the notes after them.", "structure": {"cell": {"a": 6.664, "b": 8.866, "c": 7.207, "beta": 114.07}, "sites": [["Ca", "4e", 0, 0.3335, 0.25], ["Mo", "4a", 0, 0, 0], ["Si", "4e", 0, 0.681, 0.25], ["O", "4e", 0, 0.0755, 0.25], ["O", "8f", 0.109, 0.2167, 0.6261], ["O", "8f", 0.1786, 0.4346, 0.9099]], "relaxed_in": "r²SCAN+U (U = 2.7 eV on Mo)", "starting_structure": "a calculated one from the Alexandria database"}, "values": {"formation_energy_with_its_atom_put_in_its_element_eV": null, "element_as": null, "change_of_net_moment_muB": null}, "ground_state": {"method": "r²SCAN+U", "program": "dft", "energy_above_hull_meV_per_atom": 18, "magnetic_order": "antiferromagnetic"}, "notes_on_the_results": {"notes": ["Those differ slightly, which adds to the error of any difference between the runs, and can by itself fail a check.", "Its energy isn't settled. It changes the moments of atoms over 5.1 Å away by up to 0.4 μB, so the supercell has left the crystal's magnetic state. In a supercell of 96 atoms that repeats every 11.1 Å, the calculation gave 6.34 eV for the vacancy, against fcc Ca (space group Fm-3m). A lone vacancy's energy in this crystal may be very different, so nothing here counts as a value. A learned potential (PET-OMat) gave DFT its first guess. Two further starting structures for DFT had a new bond between two of the vacancy's anions. One of those gave the lowest form, though those anions moved apart again."]}, "run_times": {"this_property": ["The learned potential PET-OMat, relaxations of a supercell with a vacancy (95 atoms, 1 defect position): 1.8 min on 16 vCPUs (AMD EPYC).", "r²SCAN+U relaxation in a fixed cell, 10 runs (8 k-points, spin-polarised): from 3.6 min (95 atoms, 12 steps) to 11 min (95 atoms, 35 steps) on 16 vCPUs (AMD EPYC), summing to 55 min.", "r²SCAN+U single point, 4 runs (spin-polarised): from 14 s (32 atoms, 24 k-points) to 5.2 min (95 atoms, 48 k-points) on 16 vCPUs (AMD EPYC), summing to 11 min.", "r²SCAN+U relaxation in a fixed cell (95 atoms, 8 k-points, spin-polarised, 16 steps): 58 min on 16 vCPUs (AMD EPYC).", "Together these used 34 vCPU-hours.", "Its runs, timed or not, include those on the perfect crystal, but not any shared ones behind its element's energy."]}}